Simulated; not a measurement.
{"subject": "Diffusion of Y along the Σ3 (112)[1-10] symmetric tilt boundary of Mo (bcc)", "series": ["Solutes and the host's own atoms diffusing along the Σ3 (112)[1-10] symmetric tilt boundary of Mo (bcc), in which the moving element changes", "Diffusion of Y along grain boundaries of Mo (bcc), in which the boundary changes", "Diffusion of Y along the Σ3 (112)[1-10] symmetric tilt boundary of metals, in which the host changes"], "method": "Plane-wave PAW r²SCAN, at a cutoff of 450 eV, with no spin–orbit coupling, zero-point energy, tunnelling or entropy. The periodic cell has 120 sites and one defect, 8.9 Å from its images. Its size is fixed, as are the atoms at its second boundary, 12.9 Å away. The perfect crystal's cell has 128 sites, and meshes that are about as dense. A learned potential proposed the defect's forms and the hops between them, some of several atoms at once, within about 4.5 Å of the boundary. An optimiser of ours then relaxed on r²SCAN's forces the forms that might be lowest, and the forms and saddles of the lowest routes, aiming at 0.03 eV/Å, on 6 k-points and with a Gaussian smearing of 0.25 eV. Those runs had no spin. It passed by those of the host's hops that the potential, corrected by the case's DFT results, put about 0.3 eV or more under their route's top. Hops in which atoms pass from site to site in a ring round the cell were left out. Each relaxed hop was traced from end to end, in steps that move no atom by more than about 1 Å, so a short one may have no points but its ends and its top. No frequencies were calculated. Each energy is a single point on 30 k-points, with a search for lower electronic states, extrapolated from a smearing of 0.15 eV. There the program solves a few k-points and interpolates to the rest, and the search's trials take a coarser mesh. The other methods are such single points on r²SCAN's deciding structures, on 30 k-points, scaled to their own volume of Mo: PBEsol (300 eV, lengths × 0.9932) and RPBE (300 eV, lengths × 1.008). Lengths, charges and moments are r²SCAN's. A route is a chain of hops that carries Y on without end, at least partly along the named direction, and its migration barrier is its highest point over that defect's lowest form. A guest and its vacancy or extra atom travel together, within about half the cell's width, so routes on which they part are left out. Each activation energy counts from the lowest state in its own cell, so where the boundary binds the mover it can have a higher one than the crystal and still carry more. An activation energy adds the cost of forming that defect from the lowest state of Y in the same cell, with the host's atoms taken from or given to the perfect crystal.", "known_errors": "In random cases without a gap, a second search, twice as hard and on another potential, changed the easiest direction's value by 0.03 eV on average (2% of the mean value), and by over 0.1 eV in 4 of 32, and the other direction's by 0.02 eV on average (1% of the mean value), and by over 0.1 eV in 3 of 32. In tests, mostly of metals' grain boundaries, a new search in a cell of about twice the area changed the easiest direction's value by 0.15 eV on average (8% of the mean value), and by over 0.1 eV in 7 of 12, and the other direction's by 0.13 eV on average (6% of the mean value), and by over 0.1 eV in 3 of 11. One ordered boundary or interface at 0 K isn't a real one, which is more disordered and has many routes.", "lab_check": "This sort missed its lab check, of activation energies in metals. Differences between guests in one metal were off by 0.41 eV, or 148% of their measured size. Differences between metals' self-diffusion were off by 0.50 eV, or 54% of their measured size. Most guests' measurements are of the triple product, which includes segregation, and were compared with the route's top over the guest in the perfect crystal. The median of three of our higher-energy boundaries stood for a polycrystal. Each was taken in its easiest direction, though a real polycrystal needs the harder ones too.", "clean_boundary": {"method": "r²SCAN", "crystal": "bcc", "sigma": 3, "disorientation_deg": 60.0, "energy_J_m2": 0.627, "excess_volume_A": 0.07, "work_of_separation_J_m2": 5.64, "roomiest_hole_radius_A": 1.95, "roomiest_hole_radius_in_the_bulk_A": 1.76, "repeat_in_coincidence_cells": 1, "found_by": "A search of 3,682 trials on interatomic potentials, ranked by the learned PET-MAD, varied the grains' slide, the boundary's number of atoms and its repeat, at the crystal's composition. r²SCAN relaxed the lowest candidates, and this is the lowest of those that ended soundly, or the simplest that ties with it."}, "in_the_perfect_crystal": [{"defect": "Y on a site", "searched": {"PET-MAD": {"starts": 5, "forms": 1}, "r²SCAN": {"forms": 1}}, "forms": [{"form": "A", "Y": {"neighbours_A": {"Mo": [2.81, 2.81, 2.81, 2.81, 2.81, 2.81, 2.81, 2.81, 3.18, 3.19, 3.19, 3.19, 3.19, 3.19]}, "next_atom_beyond_those_A": 4.47, "Voronoi_volume_A3": 16.9, "from_the_nearest_Mo_site_A": 0.0, "Bader_charge_e": 1.23}, "over_the_lowest_form_eV": {"r²SCAN": 0.0}}], "lowest_form_over_the_lowest_state_of_Y_here_eV": {"r²SCAN": 0.0, "PBEsol": 0.0, "RPBE": 0.0}}, {"defect": "Y in place of Mo, with one Mo vacancy", "searched": {"PET-MAD": {"starts": 25, "forms": 6, "paths": 13}, "r²SCAN": {"forms": 2, "paths": 2}}, "forms": [{"form": "A", "Y": {"neighbours_A": {"Mo": [2.77, 2.77, 2.77, 2.96, 2.96, 2.96, 3.02, 3.02, 3.02, 3.17, 3.4, 3.4, 3.4]}, "next_atom_beyond_those_A": 4.04, "Voronoi_volume_A3": 19.9, "from_the_nearest_Mo_site_A": 0.46, "Bader_charge_e": 1.33}, "emptiest_Mo_site_before_it_was_emptied": {"neighbours_A": {"Mo": [2.73, 2.73, 2.73, 2.73, 2.73, 2.73, 2.73, 2.73, 3.15, 3.15, 3.15, 3.15, 3.15, 3.15]}, "next_atom_beyond_those_A": 4.46, "Voronoi_volume_A3": 15.6}, "nearest_atom_to_that_site_now_A": 2.27, "Y_to_that_A": 2.27, "over_the_lowest_form_eV": {"r²SCAN": 0.0}}, {"form": "B", "Y": {"neighbours_A": {"Mo": [2.81, 2.81, 2.81, 2.81, 2.81, 2.82, 2.83, 2.83, 3.17, 3.17, 3.18, 3.18, 3.2, 3.2]}, "next_atom_beyond_those_A": 4.45, "Voronoi_volume_A3": 16.9, "from_the_nearest_Mo_site_A": 0.02, "Bader_charge_e": 1.24}, "emptiest_Mo_site_before_it_was_emptied": {"neighbours_A": {"Mo": [2.73, 2.73, 2.73, 2.73, 2.73, 2.73, 2.73, 2.73, 3.15, 3.15, 3.15, 3.15, 3.15, 3.15]}, "next_atom_beyond_those_A": 4.46, "Voronoi_volume_A3": 15.6}, "nearest_atom_to_that_site_now_A": 2.66, "Y_to_that_A": 4.43, "over_the_lowest_form_eV": {"r²SCAN": 0.68}}], "lowest_form_over_the_lowest_state_of_Y_here_eV": {"r²SCAN": 2.39, "PBEsol": 2.39, "RPBE": 2.14}, "main_hops": [{"hop": 1, "between_forms": ["A", "A"], "atoms_that_move_A": [["Y", 1.81]], "Y_at_the_top": {"neighbours_A": {"Mo": [2.79, 2.79, 2.79, 2.79, 2.79, 2.79]}, "next_atom_beyond_those_A": 3.4, "Voronoi_volume_A3": 21.0, "Bader_charge_e": 1.33}, "top_over_its_two_ends_eV": {"r²SCAN": [0.29, 0.29]}, "top_over_the_lowest_form_eV": {"r²SCAN": 0.29}}, {"hop": 2, "between_forms": ["A", "B"], "atoms_that_move_A": [["Mo", 2.63]], "Mo_at_the_top": {"neighbours_A": {"Mo": [2.6, 2.7, 2.7, 2.72, 2.72, 2.81, 3.12, 3.13], "Y": [3.09]}, "next_atom_beyond_those_A": 3.62, "Voronoi_volume_A3": 19.3, "Bader_charge_e": 0.01}, "top_over_its_two_ends_eV": {"r²SCAN": [1.74, 1.06]}, "top_over_the_lowest_form_eV": {"r²SCAN": 1.74}}], "lowest_route_in_any_direction": {"hops_in_a_repeat": 7, "repeat_A": 2.74, "highest_hop": 2, "migration_barrier_eV": {"r²SCAN": 1.74, "PBEsol": 1.61, "RPBE": 1.56}}}, {"defect": "Y as an interstitial, or on a site beside an interstitial Mo atom", "not_calculated": "The learned potential put this defect's forms, and any routes that it found, over 1 eV above another's."}], "at_the_boundary": [{"defect": "Y on a site", "searched": {"PET-MAD": {"starts": 20, "forms": 4}, "r²SCAN": {"forms": 3}}, "forms": [{"form": "A", "Y": {"height_A": 0.0, "neighbours_A": {"Mo": [2.84, 2.84, 2.84, 2.87, 2.87, 2.87, 2.87, 2.87, 3.19, 3.19, 3.19, 3.19, 3.24, 3.24]}, "next_atom_beyond_those_A": 4.46, "Voronoi_volume_A3": 17.6, "from_the_nearest_Mo_site_A": 0.03, "Bader_charge_e": 1.28}, "over_the_lowest_form_eV": {"r²SCAN": 0.0}}], "lowest_form_over_the_lowest_state_of_Y_here_eV": {"r²SCAN": 0.0, "PBEsol": 0.0, "RPBE": 0.0}}, {"defect": "Y in place of Mo, with one Mo vacancy", "searched": {"PET-MAD": {"starts": 111, "forms": 87, "paths": 293}, "r²SCAN": {"forms": 12, "paths": 9, "further_tops_looked_at": 6}}, "forms": [{"form": "A", "Y": {"height_A": 0.66, "neighbours_A": {"Mo": [2.77, 2.77, 2.9, 2.92, 3.02, 3.02, 3.09, 3.09, 3.33, 3.37, 3.41]}, "next_atom_beyond_those_A": 3.46, "Voronoi_volume_A3": 21.1, "from_the_nearest_Mo_site_A": 0.69, "Bader_charge_e": 1.38}, "emptiest_Mo_site_before_it_was_emptied": {"height_A": 1.36, "neighbours_A": {"Mo": [2.69, 2.71, 2.71, 2.72, 2.73, 2.73, 2.77, 2.77, 3.13, 3.14, 3.14, 3.17, 3.17]}, "next_atom_beyond_those_A": 3.85, "Voronoi_volume_A3": 15.9}, "nearest_atom_to_that_site_now_A": 2.02, "Y_to_that_A": 2.02, "over_the_lowest_form_eV": {"r²SCAN": 0.0}}, {"form": "B", "Y": {"height_A": 1.29, "neighbours_A": {"Mo": [2.75, 2.75, 2.78, 2.96, 2.96, 2.97, 3.05, 3.09, 3.09, 3.32, 3.33, 3.54, 3.55]}, "next_atom_beyond_those_A": 3.92, "Voronoi_volume_A3": 20.3, "from_the_nearest_Mo_site_A": 0.64, "Bader_charge_e": 1.32}, "emptiest_Mo_site_before_it_was_emptied": {"height_A": 1.36, "neighbours_A": {"Mo": [2.69, 2.71, 2.71, 2.72, 2.73, 2.73, 2.77, 2.77, 3.13, 3.14, 3.14, 3.17, 3.17]}, "next_atom_beyond_those_A": 3.85, "Voronoi_volume_A3": 15.9}, "nearest_atom_to_that_site_now_A": 2.09, "Y_to_that_A": 2.09, "over_the_lowest_form_eV": {"r²SCAN": 0.32}}, {"form": "C", "Y": {"height_A": 1.27, "neighbours_A": {"Mo": [2.77, 2.8, 2.8, 2.81, 2.99, 2.99, 3.03, 3.03, 3.29, 3.32, 3.5, 3.5, 3.51]}, "next_atom_beyond_those_A": 3.98, "Voronoi_volume_A3": 20.5, "from_the_nearest_Mo_site_A": 0.59, "Bader_charge_e": 1.34}, "emptiest_Mo_site_before_it_was_emptied": {"height_A": 1.36, "neighbours_A": {"Mo": [2.69, 2.71, 2.71, 2.72, 2.73, 2.73, 2.77, 2.77, 3.13, 3.14, 3.14, 3.17, 3.17]}, "next_atom_beyond_those_A": 3.85, "Voronoi_volume_A3": 15.9}, "nearest_atom_to_that_site_now_A": 2.15, "Y_to_that_A": 2.15, "over_the_lowest_form_eV": {"r²SCAN": 0.47}}, {"form": "D", "Y": {"height_A": 2.35, "neighbours_A": {"Mo": [2.75, 2.79, 2.79, 2.94, 2.96, 2.98, 3.02, 3.03, 3.04, 3.21, 3.4, 3.41, 3.44]}, "next_atom_beyond_those_A": 3.95, "Voronoi_volume_A3": 20.0, "from_the_nearest_Mo_site_A": 0.48, "Bader_charge_e": 1.33}, "emptiest_Mo_site_before_it_was_emptied": {"height_A": 1.36, "neighbours_A": {"Mo": [2.69, 2.71, 2.71, 2.72, 2.73, 2.73, 2.77, 2.77, 3.13, 3.14, 3.14, 3.17, 3.17]}, "next_atom_beyond_those_A": 3.85, "Voronoi_volume_A3": 15.9}, "nearest_atom_to_that_site_now_A": 2.23, "Y_to_that_A": 2.23, "over_the_lowest_form_eV": {"r²SCAN": 0.7}}, {"form": "E", "Y": {"height_A": 1.54, "neighbours_A": {"Mo": [2.82, 2.86, 2.86, 2.92, 2.92, 2.99, 3.01, 3.05, 3.12, 3.37, 3.4]}, "next_atom_beyond_those_A": 3.61, "Voronoi_volume_A3": 20.8, "from_the_nearest_Mo_site_A": 0.7, "Bader_charge_e": 1.38}, "emptiest_Mo_site_before_it_was_emptied": {"height_A": 2.61, "neighbours_A": {"Mo": [2.71, 2.71, 2.72, 2.73, 2.73, 2.73, 2.73, 2.76, 3.14, 3.14, 3.14, 3.14, 3.15, 3.19]}, "next_atom_beyond_those_A": 4.44, "Voronoi_volume_A3": 15.6}, "nearest_atom_to_that_site_now_A": 2.09, "Y_to_that_A": 2.09, "over_the_lowest_form_eV": {"r²SCAN": 0.76}}, {"form": "F", "Y": {"height_A": 2.57, "neighbours_A": {"Mo": [2.73, 2.73, 2.78, 2.99, 2.99, 3.0, 3.01, 3.02, 3.02, 3.21, 3.42, 3.43, 3.46]}, "next_atom_beyond_those_A": 3.97, "Voronoi_volume_A3": 20.0, "from_the_nearest_Mo_site_A": 0.49, "Bader_charge_e": 1.32}, "emptiest_Mo_site_before_it_was_emptied": {"height_A": 2.61, "neighbours_A": {"Mo": [2.71, 2.71, 2.72, 2.73, 2.73, 2.73, 2.73, 2.76, 3.14, 3.14, 3.14, 3.14, 3.15, 3.19]}, "next_atom_beyond_those_A": 4.44, "Voronoi_volume_A3": 15.6}, "nearest_atom_to_that_site_now_A": 2.24, "Y_to_that_A": 2.24, "over_the_lowest_form_eV": {"r²SCAN": 1.09}}, {"form": "G", "Y": {"height_A": 1.23, "neighbours_A": {"Mo": [2.74, 2.81, 2.84, 2.85, 2.87, 2.88, 2.88, 2.96, 3.14, 3.14, 3.2, 3.23, 3.24]}, "next_atom_beyond_those_A": 3.66, "Voronoi_volume_A3": 17.7, "from_the_nearest_Mo_site_A": 0.14, "Bader_charge_e": 1.26}, "emptiest_Mo_site_before_it_was_emptied": {"height_A": 1.36, "neighbours_A": {"Mo": [2.69, 2.71, 2.71, 2.72, 2.73, 2.73, 2.77, 2.77, 3.13, 3.14, 3.14, 3.17, 3.17]}, "next_atom_beyond_those_A": 3.85, "Voronoi_volume_A3": 15.9}, "nearest_atom_to_that_site_now_A": 2.57, "Y_to_that_A": 5.19, "over_the_lowest_form_eV": {"r²SCAN": 1.2}}, {"form": "H", "Y": {"height_A": 1.22, "neighbours_A": {"Mo": [2.72, 2.81, 2.82, 2.82, 2.87, 2.89, 2.9, 2.9, 3.15, 3.15, 3.2, 3.24, 3.24]}, "next_atom_beyond_those_A": 3.67, "Voronoi_volume_A3": 17.6, "from_the_nearest_Mo_site_A": 0.15, "Bader_charge_e": 1.25}, "emptiest_Mo_site_before_it_was_emptied": {"height_A": 1.36, "neighbours_A": {"Mo": [2.69, 2.71, 2.71, 2.72, 2.73, 2.73, 2.77, 2.77, 3.13, 3.14, 3.14, 3.17, 3.17]}, "next_atom_beyond_those_A": 3.85, "Voronoi_volume_A3": 15.9}, "nearest_atom_to_that_site_now_A": 2.57, "Y_to_that_A": 5.79, "over_the_lowest_form_eV": {"r²SCAN": 1.23}}, {"form": "I", "Y": {"height_A": 2.57, "neighbours_A": {"Mo": [2.78, 2.81, 2.81, 2.82, 2.83, 2.83, 2.84, 2.84, 3.18, 3.18, 3.18, 3.18, 3.21, 3.22]}, "next_atom_beyond_those_A": 4.41, "Voronoi_volume_A3": 17.0, "from_the_nearest_Mo_site_A": 0.05, "Bader_charge_e": 1.24}, "emptiest_Mo_site_before_it_was_emptied": {"height_A": 1.36, "neighbours_A": {"Mo": [2.69, 2.71, 2.71, 2.72, 2.73, 2.73, 2.77, 2.77, 3.13, 3.14, 3.14, 3.17, 3.17]}, "next_atom_beyond_those_A": 3.85, "Voronoi_volume_A3": 15.9}, "nearest_atom_to_that_site_now_A": 2.59, "Y_to_that_A": 4.41, "over_the_lowest_form_eV": {"r²SCAN": 1.44}}], "lowest_form_over_the_lowest_state_of_Y_here_eV": {"r²SCAN": 1.54, "PBEsol": 1.55, "RPBE": 1.37}, "main_hops": [{"hop": 1, "between_forms": ["C", "B"], "atoms_that_move_A": [["Y", 1.51]], "Y_at_the_top": {"height_A": 1.28, "neighbours_A": {"Mo": [2.79, 2.79, 2.79, 2.82, 2.82, 2.97, 3.02]}, "next_atom_beyond_those_A": 3.34, "Voronoi_volume_A3": 21.0, "Bader_charge_e": 1.33}, "top_over_its_two_ends_eV": {"r²SCAN": [0.07, 0.23]}, "top_over_the_lowest_form_eV": {"r²SCAN": 0.54}}, {"hop": 2, "between_forms": ["D", "E"], "atoms_that_move_A": [["Y", 1.61]], "Y_at_the_top": {"height_A": 1.93, "neighbours_A": {"Mo": [2.76, 2.78, 2.8, 2.82, 2.85, 2.88]}, "next_atom_beyond_those_A": 3.34, "Voronoi_volume_A3": 21.2, "Bader_charge_e": 1.34}, "top_over_its_two_ends_eV": {"r²SCAN": [0.19, 0.13]}, "top_over_the_lowest_form_eV": {"r²SCAN": 0.89}}, {"hop": 3, "between_forms": ["F", "I"], "atoms_that_move_A": [["Mo", 2.57]], "Mo_at_the_top": {"height_A": 2.12, "neighbours_A": {"Mo": [2.57, 2.72, 2.73, 2.74, 2.76, 2.8, 3.04, 3.14], "Y": [3.1]}, "next_atom_beyond_those_A": 3.5, "Voronoi_volume_A3": 19.1, "Bader_charge_e": -0.02}, "top_over_its_two_ends_eV": {"r²SCAN": [1.23, 0.88]}, "top_over_the_lowest_form_eV": {"r²SCAN": 2.33}}, {"hop": 4, "between_forms": ["H", "G"], "atoms_that_move_A": [["Mo", 2.43]], "Mo_at_the_top": {"height_A": 0.29, "neighbours_A": {"Mo": [2.56, 2.56, 2.7, 2.78, 2.78, 2.99, 3.08]}, "next_atom_beyond_those_A": 3.27, "Voronoi_volume_A3": 19.5, "Bader_charge_e": 0.18}, "top_over_its_two_ends_eV": {"r²SCAN": [1.17, 1.2]}, "top_over_the_lowest_form_eV": {"r²SCAN": 2.4}}, {"hop": 5, "between_forms": ["one that isn't listed", "H"], "atoms_that_move_A": [["Mo", 2.73]], "Mo_at_the_top": {"height_A": 1.34, "neighbours_A": {"Mo": [2.62, 2.65, 2.66, 2.78, 2.78, 2.83, 3.06, 3.12, 3.12]}, "next_atom_beyond_those_A": 3.52, "Voronoi_volume_A3": 19.1, "Bader_charge_e": 0.09}, "top_over_the_lowest_form_eV": {"r²SCAN": 2.4}}], "lowest_route_along_[1-10]": {"hops_in_a_repeat": 10, "repeat_A": {"[1-10]": 4.46, "[11-1]": 0.0}, "highest_hop": 3, "migration_barrier_eV": {"r²SCAN": 2.33, "PBEsol": 2.21, "RPBE": 2.14}}, "lowest_route_along_[11-1]": {"hops_in_a_repeat": 7, "repeat_A": {"[1-10]": 0.0, "[11-1]": 2.73}, "highest_hop": 5, "migration_barrier_eV": {"r²SCAN": 2.4, "PBEsol": 2.29, "RPBE": 2.22}}}, {"defect": "Y as an interstitial, or on a site beside an interstitial Mo atom", "not_calculated": "The learned potential put this defect's forms, and any routes that it found, over 1 eV above another's."}], "result": {"in the perfect crystal": {"carried_in_r²SCAN_by": "Y in place of Mo, with one Mo vacancy", "activation_energy_eV": {"r²SCAN": 4.13, "PBEsol": 3.99, "RPBE": 3.7}}, "along [1-10]": {"carried_in_r²SCAN_by": "Y in place of Mo, with one Mo vacancy", "activation_energy_eV": {"r²SCAN": 3.87, "PBEsol": 3.76, "RPBE": 3.5}}, "along [11-1]": {"carried_in_r²SCAN_by": "Y in place of Mo, with one Mo vacancy", "activation_energy_eV": {"r²SCAN": 3.94, "PBEsol": 3.84, "RPBE": 3.59}}, "segregation_energy_eV_negative_if_bound": {"r²SCAN": -0.2, "PBEsol": -0.15, "RPBE": -0.19}, "easiest_top_over_the_lowest_state_in_the_perfect_crystal_eV": {"r²SCAN": 3.66, "PBEsol": 3.61, "RPBE": 3.32}, "easiest_direction_less_the_perfect_crystal_eV": {"r²SCAN": -0.26, "PBEsol": -0.23, "RPBE": -0.2}, "agreement": "The methods agree on the sign. In r²SCAN, PBEsol and RPBE the activation energy is lower along the boundary. They span 0.06 eV, or 23% of the largest.", "with_the_segregation_energy_counted": {"about": "That difference plus the segregation energy is the change in the activation energy of the flux of Y, while it's dilute and in equilibrium with the perfect crystal. A strongly bound one soon fills its sites, and then gains less.", "easiest_direction_less_the_perfect_crystal_eV": {"r²SCAN": -0.46, "PBEsol": -0.38, "RPBE": -0.38}, "agreement": "The methods agree on the sign. In r²SCAN, PBEsol and RPBE that flux has a lower activation energy along the boundary. They span 0.08 eV, or 17% of the largest."}, "log10_rates": {"about": "The common logarithm of (kT/h) exp(−E/kT), per second, with that activation energy as E. The prefactor is assumed, and entropies and correlation are left out, so it may be off by a few powers of ten.", "at_100_C": {"easiest direction": {"r²SCAN": -39.4, "PBEsol": -37.9, "RPBE": -34.4, "spread": 5.0}, "perfect crystal": {"r²SCAN": -42.9, "PBEsol": -41.0, "RPBE": -37.1, "spread": 5.8}}, "at_400_C": {"easiest direction": {"r²SCAN": -15.8, "PBEsol": -15.0, "RPBE": -13.1, "spread": 2.7}, "perfect crystal": {"r²SCAN": -17.8, "PBEsol": -16.7, "RPBE": -14.6, "spread": 3.2}}}}, "structures": {"of": "Y in place of Mo, with one Mo vacancy, at the boundary, relaxed in r²SCAN", "cell_A": [[8.9117, 0.0, 0.0], [4.4559, 8.186, 0.0], [0.0, 0.0, 25.8702]], "boundary_at_z_A": 12.94, "symbols": "Mo Mo Mo Mo Mo Mo Mo Mo Mo Mo Mo Mo Mo Mo Mo Mo Mo Mo Mo Mo Mo Mo Mo Mo Mo Mo Mo Mo Mo Mo Mo Mo Mo Mo Mo Mo Mo Mo Mo Mo Mo Mo Mo Mo Mo Mo Mo Mo Mo Mo Mo Mo Mo Mo Mo Mo Mo Mo Mo Mo Mo Mo Mo Mo Mo Mo Mo Mo Mo Mo Mo Mo Mo Mo Mo Mo Mo Mo Mo Mo Mo Mo Mo Mo Mo Mo Mo Mo Mo Mo Mo Mo Mo Mo Mo Mo Mo Mo Mo Mo Mo Mo Mo Mo Mo Mo Mo Mo Mo Mo Mo Mo Mo Mo Mo Mo Mo Mo Y", "lowest_form_A": [[2.23, 0.47, 0.0], [0.0, 2.27, 1.36], [0.0, 2.27, 24.51], [6.68, 0.47, 0.0], [4.46, 2.27, 1.36], [4.46, 2.27, 24.51], [6.68, 3.2, 0.0], [4.46, 5.0, 1.36], [4.46, 5.0, 24.51], [6.68, 5.92, 0.0], [4.46, 7.73, 1.36], [4.46, 7.73, 24.51], [11.14, 3.2, 0.0], [8.91, 5.0, 1.36], [8.91, 5.0, 24.51], [11.14, 5.92, 0.0], [8.91, 7.73, 1.36], [8.91, 7.73, 24.51], [2.23, 1.37, 2.62], [-0.0, 0.45, 3.91], [2.22, 2.27, 5.18], [-0.0, 1.37, 6.48], [2.23, 0.46, 7.77], [-0.0, 2.25, 9.1], [2.24, 1.37, 10.34], [2.3, 2.32, 12.97], [2.2, 1.34, 15.52], [-0.0, 2.25, 16.78], [2.22, 0.46, 18.1], [-0.0, 1.36, 19.4], [2.22, 2.27, 20.69], [-0.0, 0.44, 21.96], [2.23, 1.37, 23.26], [6.68, 1.37, 2.62], [4.45, 0.45, 3.9], [6.68, 2.27, 5.18], [4.45, 1.36, 6.47], [6.68, 0.46, 7.77], [4.45, 2.28, 9.04], [6.66, 1.37, 10.34], [4.45, 0.48, 11.56], [6.59, 2.32, 12.97], [4.45, 0.46, 14.34], [6.7, 1.35, 15.52], [4.45, 2.27, 16.83], [6.68, 0.46, 18.1], [4.45, 1.36, 19.39], [6.68, 2.27, 20.69], [4.45, 0.45, 21.97], [6.68, 1.37, 23.26], [6.68, 4.1, 2.61], [4.45, 3.18, 3.9], [6.68, 5.01, 5.18], [4.45, 4.09, 6.48], [6.69, 3.19, 7.76], [4.45, 5.0, 9.03], [6.67, 4.09, 10.31], [4.45, 3.22, 11.57], [6.66, 4.98, 12.96], [4.45, 3.2, 14.31], [6.68, 4.08, 15.57], [4.45, 5.0, 16.83], [6.69, 3.18, 18.11], [4.45, 4.09, 19.39], [6.68, 5.0, 20.69], [4.45, 3.17, 21.97], [6.68, 4.1, 23.26], [6.68, 6.83, 2.61], [4.45, 5.9, 3.9], [6.68, 7.73, 5.19], [4.45, 6.84, 6.49], [6.68, 5.92, 7.76], [4.45, 7.74, 9.08], [6.64, 6.83, 10.34], [4.45, 5.84, 11.59], [6.91, 7.63, 12.97], [4.45, 5.94, 14.29], [6.64, 6.82, 15.54], [4.45, 7.74, 16.81], [6.68, 5.91, 18.11], [4.45, 6.83, 19.38], [6.68, 7.73, 20.69], [4.45, 5.9, 21.97], [6.68, 6.83, 23.26], [11.14, 4.1, 2.61], [8.91, 3.18, 3.9], [11.14, 5.01, 5.18], [8.91, 4.09, 6.48], [11.12, 3.19, 7.76], [8.91, 5.03, 9.03], [11.14, 4.09, 10.31], [8.9, 3.31, 11.59], [11.14, 4.98, 12.96], [8.9, 3.19, 14.3], [11.13, 4.08, 15.57], [8.91, 5.01, 16.83], [11.13, 3.18, 18.11], [8.91, 4.08, 19.39], [11.14, 5.0, 20.69], [8.91, 3.18, 21.97], [11.14, 4.1, 23.26], [11.14, 6.83, 2.61], [8.91, 5.9, 3.9], [11.14, 7.73, 5.19], [8.91, 6.83, 6.47], [11.14, 5.92, 7.76], [8.91, 7.73, 9.04], [11.16, 6.83, 10.34], [8.9, 5.9, 11.53], [10.9, 7.63, 12.97], [8.9, 5.86, 14.3], [11.16, 6.82, 15.54], [8.91, 7.72, 16.83], [11.14, 5.91, 18.11], [8.91, 6.82, 19.4], [11.14, 7.73, 20.68], [8.91, 5.9, 21.97], [11.14, 6.83, 23.26], [-0.01, 0.5, 12.27]], "top_of_the_easiest_route_A": [[2.23, 0.47, 0.0], [0.0, 2.27, 1.36], [0.0, 2.27, 24.51], [6.68, 0.47, 0.0], [4.46, 2.27, 1.36], [4.46, 2.27, 24.51], [6.68, 3.2, 0.0], [4.46, 5.0, 1.36], [4.46, 5.0, 24.51], [6.68, 5.92, 0.0], [4.46, 7.73, 1.36], [4.46, 7.73, 24.51], [11.14, 3.2, 0.0], [8.91, 5.0, 1.36], [8.91, 5.0, 24.51], [11.14, 5.92, 0.0], [8.91, 7.73, 1.36], [8.91, 7.73, 24.51], [2.22, 1.37, 2.62], [-0.01, 0.45, 3.9], [2.22, 2.28, 5.17], [-0.02, 1.37, 6.45], [2.21, 0.42, 7.67], [-0.06, 2.28, 9.01], [-0.09, 0.38, 11.66], [2.26, 2.31, 13.02], [0.03, 0.48, 14.32], [2.24, 1.37, 15.6], [0.02, 2.29, 16.85], [2.24, 0.46, 18.12], [0.01, 1.36, 19.4], [2.24, 2.28, 20.7], [0.01, 0.45, 21.97], [2.23, 1.37, 23.26], [6.68, 1.37, 2.61], [4.45, 0.45, 3.9], [6.67, 2.27, 5.19], [4.44, 1.37, 6.46], [6.67, 0.43, 7.76], [4.5, 2.29, 9.01], [6.67, 1.36, 10.34], [4.54, 0.44, 11.65], [6.68, 2.26, 12.98], [4.47, 0.46, 14.36], [6.7, 1.35, 15.56], [4.47, 2.29, 16.85], [6.7, 0.46, 18.12], [4.47, 1.36, 19.41], [6.69, 2.28, 20.7], [4.46, 0.45, 21.98], [6.69, 1.37, 23.26], [6.68, 4.1, 2.61], [4.45, 3.18, 3.89], [6.67, 5.0, 5.2], [4.43, 4.1, 6.45], [6.67, 3.17, 7.75], [4.45, 4.99, 9.0], [6.7, 4.0, 10.34], [4.46, 3.35, 11.57], [6.7, 4.96, 13.0], [4.48, 3.17, 14.3], [6.69, 4.1, 15.55], [4.47, 5.01, 16.8], [6.7, 3.19, 18.12], [4.47, 4.1, 19.41], [6.69, 5.0, 20.7], [4.46, 3.18, 21.97], [6.69, 4.1, 23.26], [6.68, 6.82, 2.61], [4.46, 5.91, 3.9], [6.67, 7.73, 5.19], [4.43, 6.81, 6.45], [6.66, 5.91, 7.79], [4.36, 7.72, 9.01], [5.97, 6.42, 10.81], [6.76, 7.74, 13.06], [4.47, 5.93, 14.13], [6.69, 6.81, 15.56], [4.47, 7.73, 16.81], [6.7, 5.92, 18.12], [4.47, 6.82, 19.4], [6.69, 7.73, 20.7], [4.46, 5.91, 21.97], [6.69, 6.83, 23.26], [11.14, 4.1, 2.61], [8.9, 3.18, 3.9], [11.13, 4.99, 5.18], [8.9, 4.1, 6.46], [11.11, 3.19, 7.76], [8.86, 5.02, 9.07], [11.14, 4.13, 10.33], [8.91, 3.19, 11.62], [11.15, 4.99, 12.95], [8.92, 3.2, 14.33], [11.17, 4.1, 15.54], [8.93, 5.02, 16.84], [11.16, 3.2, 18.13], [8.93, 4.1, 19.41], [11.15, 5.0, 20.7], [8.92, 3.18, 21.98], [11.14, 4.1, 23.26], [11.14, 6.83, 2.61], [8.9, 5.91, 3.9], [11.12, 7.72, 5.18], [8.9, 6.81, 6.47], [11.12, 5.9, 7.75], [8.94, 7.7, 9.04], [11.16, 6.75, 10.35], [8.87, 5.92, 11.56], [11.12, 7.71, 12.9], [8.95, 5.9, 14.28], [11.18, 6.82, 15.54], [8.93, 7.73, 16.84], [11.16, 5.92, 18.11], [8.92, 6.82, 19.41], [11.15, 7.73, 20.7], [8.92, 5.91, 21.97], [11.14, 6.83, 23.26], [2.23, 1.22, 10.37]]}, "run_times": ["search for forms and paths on the learned potential PET-MAD, 13 runs (119 to 129 atoms): 3 to 2,747 s each on 8 vCPUs (AMD EPYC, Intel Xeon).", "search for forms and paths on the learned potential PET-MAD, 2 runs (119 to 121 atoms): 928 to 5,897 s each on 16 vCPUs (AMD EPYC).", "force constants on the learned potential PET-MAD, from which DFT's optimiser starts, 9 runs (119 to 120 atoms): 26 to 186 s each on 8 vCPUs (AMD EPYC, Intel Xeon).", "r²SCAN relaxations of forms, paths and saddles in the DFT code, 11 runs (119 to 120 atoms): 17 to 90 s each on one H100.", "r²SCAN single point, with a search for lower electronic states, in the DFT code, 20 runs (119 to 128 atoms): 33 to 56 s each on one H100.", "PBEsol stresses of the perfect crystal, for its lattice, in the DFT code (1 atoms): 5 s on 16 vCPUs (AMD EPYC).", "PBEsol single point, with a search for lower electronic states, in the DFT code, 8 runs (119 to 128 atoms): 20 to 30 s each on one H100.", "RPBE stresses of the perfect crystal, for its lattice, in the DFT code (1 atoms): 4 s on 16 vCPUs (AMD EPYC).", "RPBE single point, with a search for lower electronic states, in the DFT code, 8 runs (119 to 128 atoms): 16 to 29 s each on one H100.", "r²SCAN single point, with a search for lower electronic states, in the DFT code (120 atoms): 39 s on one H200.", "PBEsol single point, with a search for lower electronic states, in the DFT code (120 atoms): 22 s on one H200.", "RPBE single point, with a search for lower electronic states, in the DFT code (120 atoms): 23 s on one H200.", "r²SCAN relaxations of forms, paths and saddles in the DFT code, 5 runs (127 to 128 atoms): 498 to 2,194 s each on 8 vCPUs (AMD EPYC 9755).", "r²SCAN single point, with a search for lower electronic states, in the DFT code (128 atoms): 265 s on 16 vCPUs (AMD EPYC).", "PBEsol single point, with a search for lower electronic states, in the DFT code (128 atoms): 143 s on 16 vCPUs (AMD EPYC).", "RPBE single point, with a search for lower electronic states, in the DFT code (128 atoms): 108 s on 16 vCPUs (AMD EPYC)."]}